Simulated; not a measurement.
{"formula": "LaRu4Sb12", "space_group": "Im-3", "property": "relaxed structure and ground state", "method": {"name": "BLYP", "program": "dft", "in_general": "The crystal is relaxed with density functional theory in a plane-wave PAW code, using BLYP, a GGA functional, with spin. DFT starts from a learned potential's guess (PET-MAD or PET-OMat) where that lies near the starting structure, and from the starting structure too where the guess goes far. A few collinear magnetic orders are tried wherever a moment survives, and the relaxation keeps the starting symmetry unless such an order lowers it. All this is at 0 K, for perfectly ordered crystals, without zero-point energy, spin–orbit coupling, a Hubbard U or long-range dispersion forces."}, "structure": {"cell": {"a": 9.599}, "sites": [["La", "2a", 0, 0, 0], ["Ru", "8c", 0.25, 0.25, 0.25], ["Sb", "24g", 0, 0.1577, 0.339]], "relaxed_in": "BLYP", "starting_structure": "a calculated one from the Materials Project", "before_relaxation": {"space_group": "Im-3", "cell": {"a": 9.337}, "sites": [["La", "2a", 0, 0, 0], ["Ru", "8c", 0.25, 0.25, 0.25], ["Sb", "24g", 0, 0.1586, 0.3412]]}}, "values": {"volume_Å3_per_atom": 26.01, "density_g_per_cm3": 7.53, "formation_energy_eV_per_atom": -0.223, "band_gap_eV": 0.0, "magnetic_order": "none"}, "notes_on_the_results": {"notes": ["Relaxed LaRu₄Sb₁₂: space group Im-3, 17 atoms in the primitive cell, 26.01 Å³ per atom, 7.53 g/cm³", "Neighbours: La has 12 Sb at 3.59 Å [distorted icosahedron]. Ru has 6 Sb at 2.70 Å [octahedron, angles 85 to 95°]. Sb has 2 Ru at 2.70 Å (126° apart), 2 Sb at 3.03 and 3.09 Å and 1 La at 3.59 Å.", "Formation energy: −0.223 eV per atom, from double hcp La (space group P6_3/mmc), hcp Ru (space group P6_3/mmc) and rhombohedral Sb (space group R-3m).", "Magnetism: no moments survive from a start with parallel spins.", "Band gap (BLYP): none, so it is a metal. The density of states at the Fermi level, averaged over about 0.1 eV, is 0.64 per eV per atom."]}, "run_times": {"this_calculation": ["BLYP single point, 4 runs (17 atoms): from 11 s (5×5×5 k-mesh, light settings) to 17 s (5×5×5 k-mesh, spin-polarised, light settings) on 4 vCPUs (Intel Xeon), summing to 59 s.", "BLYP relaxation (17 atoms, 5×5×5 k-mesh, 5 steps): 15 s on 16 vCPUs (AMD EPYC).", "BLYP single point with band energies (17 atoms, 5×5×5 k-mesh, bands at 35 k-points): 28 s on 4 vCPUs (Intel Xeon).", "Together these used 9.8 vCPU-minutes."]}}